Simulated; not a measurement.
{"formula": "EuB4O7", "space_group": "Pmn2_1", "property": "refractive index and optical absorption", "method": {"name": "r²SCAN by independent particles, moved to HSE06's gap, without excitons, local fields, phonons or spin–orbit coupling", "program": "dft", "known_error": "We have no test on magnets, and in our tests on 54 other crystals with direct gaps over 1.2 eV, it missed the refractive index measured below the gap by 3% on average."}, "notes": ["In a magnet one shift for all transitions is crude, and those within an ion's own shell, which colour many such crystals, are missing. r²SCAN misplaces the f levels of Eu, so the transitions from or to them are unreliable.", "The onsets share the error of HSE06's gap. In our tests on three rock-salt chalcogenides of divalent europium, HSE06's gap was 1 to 1.5 eV narrower than the measured one, and we have no test on its other compounds.", "The remaining notes are on the crystal's structure and ground state.", "r²SCAN can make the volume of a compound of divalent Eu 5% too small.", "r²SCAN puts europium's filled 4f states too high, so the real gap may be much wider than r²SCAN's.", "r²SCAN can choose the wrong magnetic order, or give one to a crystal that really has none."], "caution": "The crystal's structure or ground state is in some doubt; see the notes after the results.", "structure": {"cell": {"a": 10.723, "b": 4.43, "c": 4.237}, "sites": [["Eu", "2a", 0, 0.2101, 0], ["B", "4b", 0.1216, 0.6739, 0.4721], ["B", "4b", 0.2489, 0.822, 0.9969], ["O", "2a", 0, 0.7723, 0.5786], ["O", "4b", 0.1355, 0.7264, 0.1361], ["O", "4b", 0.1415, 0.3572, 0.544], ["O", "4b", 0.2222, 0.8681, 0.64]], "relaxed_in": "r²SCAN", "starting_structure": "a measured one from the Crystallography Open Database"}, "values": {"refractive_index_at_long_wavelengths": 1.73, "electronic_permittivity": 3.01, "refractive_index_at_589_nm": 1.75, "birefringence_at_long_wavelengths": 0.004, "birefringence_at_589_nm": 0.004, "abbe_number": 70, "onset_of_direct_absorption_at_1_per_μm_eV": 4.91, "onset_above_band_gap_eV": 0.08, "onset_of_direct_absorption_at_10_per_μm_eV": 5.41, "direct_absorption_at_589_nm_per_μm": 0, "efficiency_of_an_ideal_solar_cell_0.5_μm_thick_by_direct_absorption_percent": 0.0}, "ground_state": {"method": "r²SCAN", "program": "dft", "energy_above_hull_meV_per_atom": 0, "magnetic_order": "ferromagnetic", "kind_of_order_is_decided_in_this_method": false}, "notes_on_the_results": {"notes": ["Every transition is moved up by 2.41 eV, which makes the least direct gap 4.83 eV, as in HSE06. That is also its band gap.", "The transition across r²SCAN's least direct gap, at Γ, is weak: its Kane energy 2|p|²/m is 0.15 eV, as a mean over polarisations (0.18 along a, 0.12 along b and 0.14 along c). That is summed over the 7 transitions within about 0.03 eV of the lowest. No transition at that point up to 3.0 eV higher has a mean Kane energy of 1 eV.", "The polarisations' onsets lie close together: their spread, from where one reaches 1 per μm to where all do, is 0.01 eV.", "Up to 12 eV, the mean ε₂, smoothed, has peaks of 0.78 at 5.5 eV and 1.1 at 6.2 eV.", "The remaining notes are on the crystal's structure and ground state.", "Going by its formulas, the lowest mixture of competing phases holds more trivalent Eu than the crystal does. r²SCAN binds that ion too weakly, and so puts the crystal too low against that mixture.", "The magnetic order is undecided, since the lowest states are too close to rank with confidence.", "The gap depends on the order: in r²SCAN and on the same k-points, another state, with opposed spins and no net moment, has a gap that is 0.21 eV wider."]}, "run_times": {"this_property": ["HSE06 single point with band energies (24 atoms, 36 k-points, bands at 4 k-points, spin-polarised): 52 s on 16 vCPUs (AMD EPYC).", "r²SCAN single point with independent-particle optics, 2 runs (24 atoms, 196 k-points, spin-polarised): 73 s (1 k-point for the optics, 55 empty bands) and 8.6 min (78 empty bands) on 16 vCPUs (AMD EPYC).", "Together these used 2.9 vCPU-hours."]}}